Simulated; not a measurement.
{"formula": "Cs2CaIBr3", "space_group": "Immm", "property": "orbital make-up of the electronic states", "method": {"name": "r²SCAN+rVV10, with Löwdin's projections of the states", "program": "our DFT code", "known_error": "In our tests on 61 crystals, our DFT code and VASP agreed within 0.05 eV on a centre and 1 point on a share nine times in ten, but another choice of orbitals often changes a share by 10 to 60% of itself, and typically moves a centre by 0.1 eV, or by 0.3 for an early metal's d and 0.7 for a metal's p."}, "notes": ["Our DFT code projects the states on free atoms' orbitals, made orthogonal by Löwdin's method, and our own script averages over energy, so counts and shares are approximate.", "A shell's centre is the mean energy of the middle 80% of its filled states, over all its element's atoms, and its marks are the means around their 10% and 90% points. Its count includes its share of the bonds, so a formally empty shell has one too.", "Energies are from the valence-band top, and states are counted down to −17 eV. A shell may have gaps between its marks, so its centre is a mean and needn't be a level. Weight in a distant band can pull a mark far out, and the centre too.", "The shares of the highest filled and the lowest empty state are means over any states that are degenerate with them. Those within 0.3 eV can differ, since a flatter band nearby can outweigh that state.", "The empty d shell of Ca is projected on for the shares, and not for the counts.", "The empty d shell of Cs isn't projected on, so the other atoms' shares take in part of that weight.", "The d shell of Ca is wide enough to take in part of the neighbours' states, so its weight in the filled states can be too high.", "These states are calculated without spin–orbit coupling, which would split Br 4p, Cs 5p and I 5p.", "The remaining notes are on the crystal's structure and ground state.", "The gap of a halide in r²SCAN+rVV10 is typically 25 to 35% too narrow, by our tests.", "With spin–orbit coupling a gap in r²SCAN+rVV10 is usually too narrow, so it needn't be nearer the real one than the gap without."], "caution": "Some of these results are doubtful; see the notes after them.", "structure": {"cell": {"a": 5.645, "b": 6.011, "c": 18.017}, "sites": [["Cs", "4i", 0, 0, 0.355], ["Ca", "2a", 0, 0, 0], ["I", "2d", 0.5, 0, 0.5], ["Br", "2b", 0, 0.5, 0.5], ["Br", "4i", 0, 0, 0.1595]], "relaxed_in": "r²SCAN+rVV10", "starting_structure": "a calculated one from the Alexandria database"}, "values": {"filled_shells": {"Cs 5p": {"electrons_per_atom": 6.0, "centre_eV": -6.79, "lower_mark_eV": -6.9, "upper_mark_eV": -6.7}, "I 5p": {"electrons_per_atom": 5.7, "centre_eV": -0.93, "lower_mark_eV": -1.9, "upper_mark_eV": -0.1}, "Br 4p": {"electrons_per_atom": 5.8, "centre_eV": -0.84, "lower_mark_eV": -1.8, "upper_mark_eV": -0.2}}, "shares_within_0.3_eV_of_the_valence_band_top_percent": {"Br 4p": 69, "I 5p": 29, "the rest": 1}, "shares_within_0.3_eV_of_the_conduction_band_bottom_percent": {"Ca 3d": 33, "Br 4p": 1, "the rest": 65}, "shares_of_the_highest_filled_state_percent": {"Br 4p": 54, "I 5p": 44, "the rest": 1}, "shares_of_the_lowest_empty_state_percent": {"Ca 3d": 1, "the rest": 99}}, "ground_state": {"method": "r²SCAN+rVV10", "program": "our DFT code", "energy_above_hull_meV_per_atom": 63, "magnetic_order": "none"}, "notes_on_the_results": {"notes": ["The highest energy at which Cs 5p holds most of the states is −6.73 eV, and the next band begins 4.00 eV above that.", "The rest of the states lies in shells that aren't named, such as most elements' outer s, or in no orbital, as between the atoms. At the conduction-band bottom it is so large that the named shells are a poor description. Most metals' empty p shells aren't projected on, so their neighbours' counts and shares take in part of that weight."]}, "run_times": {"this_property": ["Our DFT code, r²SCAN+rVV10 single point with density of states, 2 runs (7 atoms, 5×5×5 k-mesh, 11×11×11 k-mesh for the density of states): 23 to 45 s each on 16 vCPUs (Intel Xeon).", "Of these, the runs added for the analysis of the shells (methods run: r²SCAN+rVV10) used 12 vCPU-minutes.", "Of these, the runs added for the analysis of the band edges (methods run: r²SCAN+rVV10) used 6.1 vCPU-minutes.", "A calculation may also rest on runs that weren't added for it."]}}